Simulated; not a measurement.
{"formula": "Mg9Sn5", "space_group": "R-3", "property": "relaxed structure and formation energy", "method": {"name": "r²SCAN", "program": "dft", "known_error": "On alloys and other crystals with few anions or none in our tests, it missed measured formation enthalpies by 0.05 eV per atom and volumes by 1.5% on average. Its competing phases and elements may have used one too. Put on one zero, their energies agreed within 0.13 meV per atom in nine of ten, but about one magnetic run in fifty ended in another state."}, "notes": ["The values with spin–orbit coupling rest on a further run, with no atom moved. All the others leave it out.", "The hull is built from a list of measured and predicted phases of these elements, in the same method. Most of those were relaxed by a learned potential and then loosely by DFT, which in a few left the potential's cell as it was.", "A label such as Mg1 counts that element's sites, in the structure's order.", "The formation energy is relative to hcp Mg and grey Sn."], "caution": "Some of these results are doubtful; see the notes after them.", "values": {"formation_energy_eV_per_atom": -0.209, "energy_above_hull_meV_per_atom": 42, "cohesive_energy_eV_per_atom": 2.47, "band_gap_eV": 0.0, "states_at_fermi_level_per_eV_per_atom": 0.005, "unenhanced_sommerfeld_coefficient_mJ_per_K2_per_mol_of_atoms": 0.011, "density_g_per_cm3": 4.01, "volume_Å3_per_atom": 24.0, "magnetic_order": "none", "formation_energy_with_spin_orbit_eV_per_atom": -0.21, "band_gap_with_spin_orbit_eV": 0.0, "states_at_fermi_level_with_spin_orbit_per_eV_per_atom": 0.007, "dimensions_of_bonding": 3, "is_polar": false, "nearest_neighbours_Å": {"Mg–Sn": 2.87}, "neighbours": {"Mg1": "4 Sn at 2.87 to 2.98 Å and 8 Mg at 3.33 to 3.59 Å", "Mg2": "4 Sn at 2.87 to 3.00 Å and 8 Mg at 3.26 to 3.59 Å", "Mg3": "5 Sn at 2.98 to 3.08 Å and 8 Mg at 3.39 to 3.59 Å", "Sn1": "6 Mg (3 at 2.87 and 3 at 3.03 Å) and 2 Sn at 3.09 and 3.59 Å", "Sn2": "6 Mg (3 at 2.87 and 3 at 3.04 Å) and 2 Sn at 3.09 and 3.62 Å", "Sn3": "9 Mg at 2.94 to 3.08 Å [tricapped trigonal prism]"}, "lowest_mixture_of_other_formulas": [{"formula": "Mg2Sn", "space_group": "Fm-3m", "share_of_atoms": 0.964, "formation_energy_eV_per_atom": -0.26, "structure_is_from": "the Materials Project"}, {"formula": "Sn", "share_of_atoms": 0.036}], "energy_above_that_mixture_meV_per_atom": 42}, "structure": {"cell": {"a": 13.19, "c": 13.382}, "sites": [["Mg", "18f", 0.0729, 0.2385, 0.083], ["Mg", "18f", 0.078, 0.239, 0.4152], ["Mg", "18f", 0.0786, 0.2254, 0.7514], ["Sn", "6c", 0, 0, 0.134], ["Sn", "6c", 0, 0, 0.3646], ["Sn", "18f", 0.0005, 0.3386, 0.2499]], "relaxed_in": "r²SCAN", "before_relaxation": {"source": "a calculated one from the Materials Project", "space_group": "R3", "cell": {"a": 13.181, "c": 13.339}, "sites": [["Mg", "9b", 0.0726, 0.2348, 0], ["Mg", "9b", 0.0777, 0.2416, 0.3327], ["Mg", "9b", 0.0791, 0.2255, 0.6737], ["Mg", "9b", 0.167, 0.7415, 0.5036], ["Mg", "9b", 0.177, 0.7454, 0.1681], ["Mg", "9b", 0.1853, 0.7443, 0.8363], ["Sn", "3a", 0, 0, 0.0621], ["Sn", "3a", 0, 0, 0.2944], ["Sn", "3a", 0, 0, 0.5639], ["Sn", "3a", 0, 0, 0.7959], ["Sn", "9b", 0.0046, 0.3335, 0.5022], ["Sn", "9b", 0.005, 0.67, 0.0027]]}}, "notes_on_the_results": {"notes": ["DFT reaches this structure both by itself and after a learned potential has taken the relaxation's first steps. No distortion of lower symmetry was looked for, except any that an order of spins or orbitals brings, so the crystal may be unstable against one.", "The states at the Fermi level are averaged over about 0.1 eV. The mesh of k-points doesn't resolve so few, so they and the Sommerfeld coefficient are only rough.", "The crystal's relaxation began in space group R3 with 28 atoms in the primitive cell, and ended within 0.03 Å of the higher symmetry of space group R-3.", "Another structure of this formula, one built by analogy in space group P6_3/m, lies 5 meV per atom above the crystal, which counts as a tie, and has nearly the same volume.", "No moments survive from a start with parallel spins.", "Any gap is under 0.05 eV, as the valence and conduction bands touch or nearly do.", "With spin–orbit coupling it has no gap, as the valence and conduction bands overlap by at least 0.02 eV.", "Its bands, in r²SCAN, touch or overlap only slightly, and that functional can close a real gap."]}, "run_times": {"relaxation_and_ground_state": ["The learned potential PET-MAD, first guess at the structure, which DFT may not use (28 atoms): 14 s on 4 vCPUs (AMD EPYC).", "r²SCAN single point, 3 runs (28 atoms, 3×3×3 k-mesh, spin-polarised): from 12 s (light settings) to 1.8 min on 16 vCPUs (AMD EPYC), summing to 2.3 min.", "r²SCAN single point (28 atoms, 3×3×3 k-mesh, light settings): 18 s on 4 vCPUs (AMD EPYC).", "r²SCAN relaxation, 3 runs (28 atoms): from 16 s (3×3×3 k-mesh, 5 steps) to 69 s (81 k-points, 10 steps) on 16 vCPUs (AMD EPYC), summing to 1.8 min.", "r²SCAN single point with band energies, 2 runs (28 atoms, 54 k-points): 19 s (bands at 10 k-points) and 21 s (bands at 33 k-points) on 16 vCPUs (AMD EPYC).", "r²SCAN single point with density of states (28 atoms, 54 k-points, 432-point k-mesh for the density of states): 34 s on 16 vCPUs (AMD EPYC).", "r²SCAN+SOC single point with density of states (28 atoms, 54 k-points, 432-point k-mesh for the density of states): 17 min on 16 vCPUs (AMD EPYC).", "r²SCAN+SOC single point with band energies (28 atoms, 54 k-points, bands at 8 k-points): 56 s on 16 vCPUs (AMD EPYC).", "Together these used 6.2 vCPU-hours."]}}